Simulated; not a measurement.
{"formula": "Y2NiPt", "space_group": "Pmc2_1", "property": "optical response and colour of a metal", "method": {"name": "r²SCAN", "program": "dft", "known_error": "In our tests on 21 metals, its reflectance near 633 nm missed the measured one by 4 percentage points in the median, but by 19 to 28 in copper, TiN and AuAl₂, and in an earlier test by 38 in VN."}, "notes": ["The spectrum is that of independent particles, without local fields or spin–orbit coupling. The free electrons' damping isn't calculated, but taken as 0.1 eV. The transitions between bands are smeared by 0.1 eV, and their lifetimes, which would smooth peaks and dips, are left out.", "A reflectance is a flat surface's at normal incidence, and the colour is that of its mirror reflection in daylight. They and ε are means over polarisations. The film is free-standing and has that mean ε, and the sunlight is AM1.5G. The sphere is far smaller than the wavelength, and a value for a range is a mean over photon energy.", "The lowest plasmon is taken as the first energy at which ε₁ rises through zero with an ε₂ under 2, or under 5 if that zero is sharp. The strongest peak of energy loss can lie far higher. Over 8 eV ε₁ often grazes zero, so the plasmon can be many eV wide, and another zero could have counted. Its energy hasn't been tested against measurement."], "values": {"unscreened_plasma_energy_of_free_electrons_eV": 3.6, "least_unscreened_plasma_energy_over_polarisations_eV": 2.76, "polarisation_of_plasmon_and_onset": "along a", "lowest_plasmon_eV": 12.37, "interband_onset_eV": null, "reflectance_percent": {"450 nm": 51, "550 nm": 55, "633 nm": 54, "650 nm": 54}, "permittivity_at_633_nm": {"ε1": -1.7, "ε2": 19}, "interband_ε2": {"0.5 eV": 35, "0.75 eV": 47, "1 eV": 37, "1.25 eV": 29, "1.5 eV": 25, "2 eV": 18, "3 eV": 11, "5 eV": 7.1}, "plasmonic_quality_−ε1/ε2_at_633_nm": 0.09, "colour_CIELAB": {"L*": 79, "a*": -1, "b*": 3, "C*": 3}, "sunlight_absorbed_by_an_opaque_piece_percent": 42, "daylight_through_a_10_nm_film_percent": 26, "width_of_hyperbolic_range_eV": 0.0, "absorption_of_a_small_sphere_in_water_um2_per_um3": {"400 to 700 nm": 19, "700 to 1350 nm": 5.4}, "mean_interband_ε2_from_800_to_2500_nm": 35}, "structure": {"cell": {"a": 4.292, "b": 5.501, "c": 7.177}, "sites": [["Y", "2a", 0, 0.1186, 0], ["Y", "2b", 0.5, 0.3837, 0.3605], ["Ni", "2a", 0, 0.3872, 0.6391], ["Pt", "2b", 0.5, 0.1191, 0.7178]], "relaxed_in": "r²SCAN", "starting_structure": "a calculated one from the Open Quantum Materials Database"}, "ground_state": {"method": "r²SCAN", "program": "dft", "energy_above_hull_meV_per_atom": 0, "magnetic_order": "none"}, "notes_on_the_results": {"notes": ["The free electrons' plasma energy is 3.60 eV (4.0 along a, 2.8 along b and 3.9 along c). The plasmon is given for light polarised along a, where the crystal conducts best. With the transitions between bands, the lowest plasmon lies at 12.37 eV, where that polarisation's ε₁ rises through zero and ε₂, with the free electrons' part, is 1.1.", "Up to 8 eV, the mean ε₂ of the transitions between bands has a local peak of 47 at 0.8 eV. For light polarised along a, the ε₂ of the transitions between bands is already over 1 at 0.3 eV, the lowest energy that is looked at, so no onset is given. A clear window, in which it stays under 1 just above the plasmon, is looked for only where the plasmon lies under 5 eV.", "At 633 nm, by axis, ε is −1.1 + 17i along a, 0.33 + 19i along b and −4.4 + 20i along c. Depending on the polarisation, it reflects 53% along a, 53% along b and 58% along c, a contrast of 6 points by the unrounded values.", "The absorption of a small sphere of it in water has no strong, clear peak between 0.5 and 5 eV, but rises to 69 μm² per μm³ by 5 eV. The sphere's plasmon needs ε₁ near −3.5 and a small ε₂.", "From 0.43 eV to 1.34 eV, ε₁ is negative for one polarisation and positive for another, and that is the widest of several such stretches. But to count as hyperbolic it has to be larger in size than ε₂ in both, and no such range is 0.05 eV wide. Within that stretch it comes nearest at 0.56 eV, where ε is −11 + 58i along a, 21 + 39i along b and −20 + 38i along c."]}, "run_times": {"this_property": ["r²SCAN single point with independent-particle optics (8 atoms, 320 k-points, 80-point k-mesh for the optics, 149 bands, k·p interpolation between the k-points): 2.6 min on 4 vCPUs (Intel Xeon)."]}}